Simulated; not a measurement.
{"formula": "CsMnBr3", "space_group": "P6_3/mmc", "property": "relaxed structure and ground state", "method": {"name": "PBE", "program": "dft", "in_general": "The crystal is relaxed with density functional theory in a plane-wave PAW code, using PBE, a GGA functional, with spin. DFT starts from a learned potential's guess (PET-MAD or PET-OMat) where that lies near the starting structure, and from the starting structure too where the guess goes far. A few collinear magnetic orders are tried wherever a moment survives, and the relaxation keeps the starting symmetry unless such an order lowers it. All this is at 0 K, for perfectly ordered crystals, without zero-point energy, spin–orbit coupling, a Hubbard U or long-range dispersion forces."}, "values": {"volume_Å3_per_atom": 34.57, "density_g_per_cm3": 4.11, "formation_energy_eV_per_atom": -1.253, "band_gap_eV": 2.22, "least_direct_gap_eV": 2.23, "magnetic_order": "antiferromagnetic", "net_spin_moment_μB_per_formula_unit": 0.0, "largest_atomic_spin_moment_μB": 4.37}, "structure": {"cell": {"a": 7.829, "c": 6.514}, "sites": [["Cs", "2c", "1/3", "2/3", 0.25], ["Mn", "2a", 0, 0, 0], ["Br", "6h", 0.8419, 0.6838, 0.25]], "relaxed_in": "PBE", "starting_structure": "a measured one from the Crystallography Open Database", "before_relaxation": {"space_group": "P6_3/mmc", "cell": {"a": 7.618, "c": 6.519}, "sites": [["Cs", "2c", "1/3", "2/3", 0.25], ["Mn", "2a", 0, 0, 0], ["Br", "6h", 0.847, 0.694, 0.25]]}}, "measured": ["Measured at an unlisted temperature: a = 7.618 Å and c = 6.519 Å (Seifert and Dau, Zeitschrift für anorganische und allgemeine Chemie 391, 302, 1972; COD 1532232). The relaxed volume is 5.5% larger. In the measured cell, the relaxed fractional coordinates put every atom within 0.07 Å of its measured place."], "notes_on_the_results": {"notes": ["Relaxed CsMnBr₃: space group P6_3/mmc, 10 atoms in the primitive cell, 34.57 Å³ per atom, 4.11 g/cm³", "Neighbours: Cs has 12 Br (6 at 3.92 and 6 at 4.03 Å) [CsBr₁₂ anticuboctahedron]. Mn has 6 Br at 2.69 Å [MnBr₆ octahedron]. Br has 2 Mn at 2.69 Å (74° apart) and 4 Cs (2 at 3.92 and 2 at 4.03 Å). The shortest Mn–Mn distance is 3.26 Å.", "Formation energy: −1.253 eV per atom, from bcc Cs (space group Im-3m), α-Mn (space group I-43m, taken as ferrimagnetic, unlike the real metal) and solid Br₂ (space group Cmce).", "Magnetism: antiferromagnetic, with no net moment. Spins are opposed in all of the Mn–Mn pairs at 3.26 Å. The spins form alternating (102) layers, 2.9 Å apart. The moments within atomic spheres, whose radii are about 0.4 of each atom's shortest bond and so grow with it, are Mn ±4.37 μB.", "This is the lowest state found from six collinear starts. On the structure relaxed from parallel spins, rougher runs with fewer k-points give the states these energies in meV per Mn, by the share of Mn–Mn pairs that are opposed: this order (all at 3.30 Å and 2/3 at 7.82 Å), −47; all at 3.30 Å and none at 7.82 Å, −47; half at 3.30 Å and 2/3 at 7.82 Å, −26; half at 3.30 Å and none at 7.82 Å, −25; parallel, 0. With each relaxed and with the full k-points, this state lies 50 meV per Mn below parallel spins. The list leaves out further states, from −2.2 up.", "Band gap (PBE): 2.22 eV, indirect. The least direct gap is 2.23 eV. That is in the zone of the magnetic cell, which is twice as large as the crystal's primitive cell and folds its bands."]}, "run_times": {"this_calculation": ["PBE single point, 11 runs (spin-polarised): from 7 s (10 atoms, 3×3×3 k-mesh, light settings) to 60 s (20 atoms, 32 k-points, light settings) on 4 vCPUs, summing to 4.1 min.", "PBE single point (20 atoms, 72 k-points, spin-polarised): 21 s on 16 vCPUs (Intel Xeon).", "PBE relaxation (10 atoms, 36 k-points, spin-polarised, 5 steps): 92 s on 4 vCPUs (Intel Xeon).", "PBE relaxation (20 atoms, 18 k-points, spin-polarised, 5 steps): 88 s on 16 vCPUs (Intel Xeon).", "PBE single point with band energies, 2 runs (20 atoms, 72 k-points, spin-polarised): 28 s (bands at 19 k-points) and 34 s (bands at 37 k-points) on 16 vCPUs.", "Together these used 68 vCPU-minutes."]}}